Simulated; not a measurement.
{"formula": "Sm2O2(CN2)", "space_group": "P-3m1", "property": "point defect", "of": {"defect": "Cl on O's site"}, "method": {"name": "r²SCAN supercell at one k-point, searched from several starting structures in PBEsol, corrected for its size, and set against HSE06's band edges", "program": "VASP 6.6.1, with our DFT code for the band edges and the permittivity, and pydefect 0.10.1 for the correction"}, "notes": ["Charges from +1 to −3 were calculated, in a supercell of 63 atoms whose images lie 10.6 Å apart. There, at one mean-value k-point, away from Γ, VASP relaxed 19 defect structures with PBEsol, and then, with r²SCAN, the best at each charge that the defect held. A relaxation stops, often at its first step in the second functional, once it is predicted to gain under 4 meV more in the first or 8 meV in the second, and that gain is counted. One that runs out of steps may have up to 50 meV left. The size correction (after Kumagai and Oba) uses a static permittivity of 10.5 to 12.1 by axis.", "Aligned by the mean electrostatic potential, HSE06's valence-band top lies 0.54 eV below r²SCAN's, and its conduction-band bottom 0.29 eV above r²SCAN's, whose gap is 4.22 eV with the supercell's settings. The 4f electrons of Sm are held in the core, so any band edge, level or trapping that they would bring is left out. Unless it is said below, a deep level stays put while those edges move, so its depth changes by that edge's shift.", "The competing phases have Sm only as trivalent, so a real phase with another valence could raise the defect's least cost.", "A charge more negative than −1 would be unusual for this defect, and isn't counted. Its last electrons may be trapped on the host's atoms beside it. Whether a charge more negative than −1 is stable isn't known, since that turns on an energy that this method can't give.", "The remaining notes are on the crystal's structure and ground state.", "Sm is calculated as trivalent, with its 4f electrons held in the core, so their moment and levels are left out. Its PAW file is pslibrary's, regenerated with an added f projector that was set by agreement with VASP.", "Sm's empty 4f level may really lie below the conduction band, and narrow the gap.", "The gap in r²SCAN is usually too narrow, unless a real 4f level lies inside it."], "caution": "Some of these results are doubtful; see the notes after them.", "structure": {"cell": {"a": 3.828, "c": 8.269}, "sites": [["Sm", "2d", "1/3", "2/3", 0.3207], ["C", "1a", 0, 0, 0], ["O", "2d", "1/3", "2/3", 0.6031], ["N", "2c", 0, 0, 0.1485]], "relaxed_in": "r²SCAN", "starting_structure": "a calculated one from the Materials Project"}, "values": {"host_band_gap_eV": 5.05, "stable_charges": [1, 0, -1], "further_charges_may_be_stable": true, "transition_levels": [{"charges": "+1/0", "above_valence_band_eV": 4.33, "below_conduction_band_eV": 0.72}, {"charges": "0/-1", "above_valence_band_eV": 4.65, "below_conduction_band_eV": 0.4}], "formation_energy_with_fermi_level_at_valence_band_top_eV": {"+1": -0.35, "0": 3.98, "-1": 8.63}, "formation_energy_with_fermi_level_in_mid_gap_eV": 2.17, "growth_for_these_energies": {"favours_the_defect": "most", "chemical_potentials_from_elements_at_0_K_eV": {"Cl": -3.14, "O": -4.68}, "in_equilibrium_with": ["elemental C", "N₂ gas at 1000 K and 1 bar", "solid SmN from the Materials Project", "solid SmOCl from the Materials Project"]}, "unpaired_electrons": {"+1": 0, "0": 1, "-1": 0}, "capture_of_a_carrier": {"charge_before": 0, "captures": "hole", "zero_phonon_line_eV": 4.33, "relaxation_energy_eV": 0.83, "mean_phonon_energy_meV": 56, "huang_rhys_factor": 14.9, "classical_barrier_to_nonradiative_capture_eV": 3.69, "emission_peak_if_radiative_eV": 3.5, "emission_width_at_300_K_eV": 0.57}}, "ground_state": {"method": "r²SCAN", "program": "our DFT code", "energy_above_hull_meV_per_atom": 0, "magnetic_order_without_4f_moments": "none"}, "notes_on_the_results": {"notes": ["At a charge of +1, it has 4 Sm at 2.57 to 2.65 Å, 3 O at 2.80 Å and 3 N at 3.00 Å, where O had 4 Sm at 2.30 to 2.34 Å, 3 O at 2.79 Å and 3 N at 3.02 Å. At a charge of 0, with one unpaired electron and 53% of the atoms' spin on three Sm, it has 4 Sm at 2.58 to 2.68 Å, 3 O at 2.78 to 2.84 Å and 3 N at 2.98 to 3.01 Å, where O had 4 Sm at 2.30 to 2.34 Å, 3 O at 2.79 Å and 3 N at 3.02 Å. At a charge of −1, it has 4 Sm at 2.57 to 2.73 Å, 3 O at 2.76 to 2.88 Å and 3 N at 2.97 to 3.00 Å, where O had 4 Sm at 2.30 to 2.34 Å, 3 O at 2.79 Å and 3 N at 3.02 Å. At a charge of −2, with one unpaired electron and 44% of the atoms' spin on two Sm, it has 4 Sm at 2.60 to 2.78 Å, 3 O at 2.81 to 2.95 Å and 3 N at 2.98 Å, where O had 4 Sm at 2.30 to 2.34 Å, 3 O at 2.79 Å and 3 N at 3.02 Å, and lies 0.3 Å off the site.", "At a charge of 0 the defect can capture a hole from the valence-band top, which frees 4.33 eV. The atoms then move, by 2.5 amu^½ Å in mass-weighted distance, and give 0.83 eV to phonons, so the emission peaks at 3.50 eV. Of that relaxation, 0.19 eV is the correction for the cell's size, mostly for the ions' polarisation beyond it. The motion and its forces are only those within the cell. By the forces that set off that motion, the phonons' mean energy is 56 meV, and so the Huang–Rhys factor is 15. That makes the band 0.51 eV wide at half its height in the cold, and 0.57 eV at 300 K. The two states' parabolas cross 3.7 eV up, which is the classical barrier to capture without light. Any error in HSE06's gap passes into these energies. Stiff modes rule the phonons' mean energy, so the Huang–Rhys factor is a lower bound. The hole is taken from its band's edge, though by this method it first traps itself in this crystal, by 0.39 eV, which would lower the zero-phonon line by as much. In our tests in GaN, this method's emission peaks were 0.15 to 0.9 eV too low.", "Not every starting structure settled in the search for a distortion that traps an electron at a charge of +1, so a lower state at a charge of 0 may have been missed.", "These further numbers aren't settled. At a charge of 0 the search for a trapped electron found one that is bound by 0.17 eV, but its atoms hadn't come to rest. The distortion that traps the electron costs 1.64 eV, so that its light would peak at 3.23 eV.", "These numbers aren't settled, and are only for information. With the Fermi level at the valence-band top, the formation energy came out at 13.59 eV at a charge of −2 and 18.78 eV at −3. Counted from the valence-band top, the runs put the level (−1/−2) at 4.97 eV.", "Cl₂, N₂ and O₂ are taken as no richer than at 1000 K and 1 bar, and all else is at 0 K. With the Fermi level less than 0.35 eV above the valence-band top its energy is below zero, so it would form until it had pushed the Fermi level back.", "Only the nearest neighbours are listed, so longer bonds may be left out. HSE06 often makes so wide a gap too narrow, by a few tenths of an eV or, in the widest, by over 2 eV, so levels may lie further from one edge or both than is given, and one just inside the true gap may be missed. The edges' error also passes into the formation energies of charged states, and of those with a shallow or localised carrier."], "on_the_method": {"known_error": "Twenty donors' levels were 0.15 eV from measured ones on average, but the seven deeper than 0.1 eV were 0.4 off and the worst 1.4; formation energies were 0.5 eV off for Schottky and Frenkel pairs, nearly all in halides, and a like calculation of neutral oxygen vacancies was 0.8 eV off."}}, "run_times": {"this_property": ["Our DFT code, r²SCAN single point (7 atoms, 108 k-points): 4 s on 4 vCPUs (Intel Xeon).", "Our DFT code, HSE06 single point with band energies (7 atoms, 75 k-points, bands at 2 k-points): 15 s on 16 vCPUs (Intel Xeon).", "Our DFT code, r²SCAN single point with band energies (7 atoms, 243 k-points, bands at 4 k-points): 6 s on 4 vCPUs (Intel Xeon).", "Our DFT code, r²SCAN DFPT Γ-point phonons, permittivity and Born charges with their ground state (7 atoms, 108 k-points, 144-point k-mesh for the field's response in a reduced basis, 400-point k-mesh for the sum of the electric susceptibility): 2.1 min on 4 vCPUs (AMD EPYC).", "pydefect, finite-size charge corrections, 26 runs: 2 to 3 s each on 4 vCPUs, summing to 53 s.", "Its runs, timed or not, include those on the perfect crystal, and any on an element, but not those behind its hull of competing phases."]}}